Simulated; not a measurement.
{"formula": "CaGa2Se4", "space_group": "Fddd", "property": "electric field gradients and quadrupole couplings", "method": {"name": "r²SCAN", "program": "dft", "known_error": "In our tests on 74 crystals, 83 quadrupole couplings of various elements lay typically 10% from the measured ones, and within 25% four times in five, though small ones can be far off."}, "notes": ["The gradients are for atoms at rest. Vzz is the tensor's principal value of largest size. A coupling is the size of eQVzz/h, for the isotope's tabulated quadrupole moment Q (Stone, IAEA, INDC(NDS)-0833, 2021). A site's number counts its element's sites in the structure's order.", "The remaining notes are on the crystal's structure and ground state.", "The gap in r²SCAN is typically 20 to 30% too narrow, by our tests."], "caution": "Some of these results are doubtful; see the notes after them.", "structure": {"origin_choice": 2, "cell": {"a": 12.737, "b": 21.107, "c": 21.213}, "sites": [["Ca", "8a", 0.125, 0.125, 0.125], ["Ca", "8b", 0.125, 0.125, 0.625], ["Ca", "16g", 0.125, 0.125, 0.3729], ["Ga", "32h", 0.0848, 0.3044, 0.2497], ["Ga", "32h", 0.1237, 0.2612, 0.7506], ["Se", "32h", 0.0021, 0.0932, 0.2486], ["Se", "32h", 0.016, 0.083, 0.7514], ["Se", "32h", -0.0016, 0.2502, 0.1631], ["Se", "32h", 0.0016, 0.2501, 0.6636]], "relaxed_in": "r²SCAN", "starting_structure": "a measured one from the Crystallography Open Database"}, "values": {"sites": {"Ca1": {"Vzz_1e21_V_per_m2": 1.18, "asymmetry": 0.5, "isotope": "43Ca", "quadrupole_coupling_size_MHz": 1.17, "highest_NQR_line_MHz": 0.244}, "Ca2": {"Vzz_1e21_V_per_m2": 1.12, "asymmetry": 0.43, "isotope": "43Ca", "quadrupole_coupling_size_MHz": 1.11, "highest_NQR_line_MHz": 0.233}, "Ca3": {"Vzz_1e21_V_per_m2": 1.23, "asymmetry": 0.32, "isotope": "43Ca", "quadrupole_coupling_size_MHz": 1.22, "highest_NQR_line_MHz": 0.258}, "Ga1": {"Vzz_1e21_V_per_m2": -2.86, "asymmetry": 0.35, "Vzz_axis": "at 16° to its shortest bond (to Se)", "isotope": "69Ga", "quadrupole_coupling_size_MHz": 11.8, "highest_NQR_line_MHz": 6.03}, "Ga2": {"Vzz_1e21_V_per_m2": -2.95, "asymmetry": 0.3, "Vzz_axis": "at 23° to its shortest bond (to Se)", "isotope": "69Ga", "quadrupole_coupling_size_MHz": 12.2, "highest_NQR_line_MHz": 6.2}, "Se1": {"Vzz_1e21_V_per_m2": -19.2, "asymmetry": 0.83}, "Se2": {"Vzz_1e21_V_per_m2": -20.3, "asymmetry": 0.96}, "Se3": {"Vzz_1e21_V_per_m2": -19.8, "asymmetry": 0.54}, "Se4": {"Vzz_1e21_V_per_m2": -19.8, "asymmetry": 0.61}}}, "ground_state": {"method": "r²SCAN", "program": "dft", "energy_above_hull_meV_per_atom": 0, "magnetic_order": "none"}, "notes_on_the_results": {"notes": ["By Löwdin's projections, Ga1's p orbital along the axis of Vzz holds 0.58 electrons, and the two across it 0.57 each on average; Ga2's p orbital along the axis of Vzz holds 0.59 electrons, and the two across it 0.57 each on average. These counts move charge from anions to cations, so they compare only between sites with like neighbours, and to about 0.03 electron. In our tests an imbalance of under 0.2 electron followed the gradient poorly.", "Where the asymmetry is near 1, Vzz's sign and axis say little.", "The remaining notes are on the crystal's structure and ground state.", "An estimate puts this formula's other structure higher. It rests on a stored DFT result in the DFT code's r²SCAN+rVV10, shifted by a fit to the scale of the DFT code's r²SCAN. Only the shift depends on a structure that a learned potential relaxed."]}, "run_times": {"this_property": ["r²SCAN single point with electric field gradients (56 atoms, 3×3×3 k-mesh): 37 s on 16 vCPUs (AMD EPYC).", "r²SCAN single point (56 atoms, 3×3×3 k-mesh): 62 s on 16 vCPUs (AMD EPYC).", "Together these used 26 vCPU-minutes."]}}